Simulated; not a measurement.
{"formula": "FrCuCm2S4", "space_group": "Cmcm", "property": "relaxed structure and formation energy", "method": {"name": "r²SCAN+rVV10", "program": "dft", "known_error": "On compounds of Pa to Cm in our tests, with or without rVV10, it missed over 50 measured formation enthalpies by 0.07 to 0.08 eV per atom and 147 volumes by 2.2% on average."}, "notes": ["DFT took every step of the relaxation. No distortion of lower symmetry was looked for, except any that an order of spins or orbitals brings, so the crystal may be unstable against one.", "The values with spin–orbit coupling rest on a further run, with no atom moved and the spins started along c. All the others leave it out. With Pa to Cm we haven't tested the coupling's effect on the formation energy against measurement, and it can differ much between functionals and between programs.", "The hull is built from a list of measured and predicted phases of these elements, in the same method. Most of those were relaxed by a learned potential and then loosely by DFT, which in a few left the potential's cell as it was.", "The density takes Cm's mass number as 247.", "A label such as S1 counts that element's sites, in the structure's order.", "Our list of phases has no other structure of this formula, so none was compared.", "Nearly all the compounds of Cm and Fr from which the hull is built are copies of like elements' compounds, so a missing competing phase is likelier than usual.", "Francium and curium have no stable isotopes, so this crystal is radioactive.", "The gap in r²SCAN+rVV10 is typically 20 to 30% too narrow, by our tests.", "r²SCAN+rVV10 can choose the wrong magnetic order, or give one to a crystal that really has none."], "values": {"formation_energy_eV_per_atom": -1.8, "energy_above_hull_meV_per_atom": 0, "band_gap_eV": 1.23, "gap_is_direct": false, "least_direct_gap_eV": 1.25, "density_g_per_cm3": 7.44, "volume_Å3_per_atom": 25.36, "magnetic_order": "antiferromagnetic", "kind_of_order_is_decided_in_this_method": true, "net_moment_μB_per_formula_unit": 0.0, "formation_energy_with_spin_orbit_eV_per_atom": -1.783, "band_gap_with_spin_orbit_eV": 1.21, "dimensions_of_bonding": 3, "is_polar": false, "nearest_neighbours_Å": {"Cu–S": 2.34, "Cm–S": 2.74, "Fr–S": 3.4}, "neighbours": {"Fr": "8 S (2 at 3.40, 4 at 3.49 and 2 at 3.79 Å) [1 more S at 4.43 Å]", "Cu": "4 S (2 at 2.34 and 2 at 2.35 Å) [CuS₄ tetrahedron, angles 105 to 119°]", "Cm": "6 S at 2.74 to 2.91 Å [CmS₆ octahedron, angles 81 to 98°]", "S1": "4 Cm at 2.91 Å and 2 Fr at 3.79 Å", "S2": "2 Cu at 2.35 Å (119° apart), 2 Cm at 2.74 Å and 2 Fr at 3.40 Å", "S3": "1 Cu at 2.34 Å, 3 Cm (2 at 2.76 and 1 at 2.82 Å) and 2 Fr at 3.49 Å"}, "shortest_distances_of_other_pairs_Å": {"Cu–Cm": 3.38, "Fr–Cu": 3.83}, "lowest_mixture_of_other_formulas": [{"formula": "FrCmS2", "space_group": "P6_3/mmc", "share_of_atoms": 0.5, "formation_energy_eV_per_atom": -2.014, "structure_is_by_analogy": true}, {"formula": "CuCmS2", "space_group": "P2_1/c", "share_of_atoms": 0.5, "formation_energy_eV_per_atom": -1.553, "structure_is_by_analogy": true}], "energy_above_that_mixture_meV_per_atom": -17}, "structure": {"cell": {"a": 4.054, "b": 14.336, "c": 13.963}, "sites": [["Fr", "4c", 0, 0.1031, 0.25], ["Cu", "4c", 0, 0.8295, 0.25], ["Cm", "8f", 0, 0.3661, 0.0595], ["S", "4a", 0, 0, 0], ["S", "4c", 0, 0.4124, 0.25], ["S", "8f", 0, 0.2555, 0.6072]], "relaxed_in": "r²SCAN+rVV10", "before_relaxation": {"source": "a guess, made by putting other elements into another crystal's structure, with its cell estimated from like compounds, by learned potentials and a fit to DFT's volumes", "space_group": "Cmcm", "cell": {"a": 4.105, "b": 14.385, "c": 14.051}, "sites": [["Fr", "4c", 0, 0.1049, 0.25], ["Cu", "4c", 0, 0.8329, 0.25], ["Cm", "8f", 0, 0.3658, 0.0607], ["S", "4a", 0, 0, 0], ["S", "4c", 0, 0.4174, 0.25], ["S", "8f", 0, 0.2561, 0.6083]]}}, "notes_on_the_results": {"notes": ["Through its 4 S, Cu shares edges with 4 Cm, and corners with 2 Cu (Cu–S–Cu 119°) and 2 Cm. Through its 6 S, Cm shares edges with 2 Cu and 5 Cm, and corners with 1 Cu and 3 Cm (Cm–S–Cm 152 to 180°). That count leaves out Fr.", "The formation energy is relative to bcc Fr (a calculated form, as the solid has never been made), fcc Cu, antiferromagnetic distorted double hcp Cm and orthorhombic S₈.", "The relaxed crystal is itself among the listed phases, one built by analogy with a form of CsSm₂CuS₄.", "The band gap is indirect, from a point near k = (0, 1, 0.39) to the zone-boundary point k = (0, 1, 0). At their nearest, the two edges' k-points lie 0.17 Å⁻¹ apart. The least direct gap lies at the zone-boundary point k = (0, 1, 0). Here k is in the reciprocal axes of the conventional cell."]}, "run_times": {"relaxation_and_ground_state": ["r²SCAN+rVV10 single point, 7 runs (16 atoms, spin-polarised): from 1.9 min (20 k-points, light settings) to 4.1 min (24 k-points) on 4 vCPUs (Intel Xeon), summing to 19 min.", "r²SCAN+rVV10 single point, 10 runs (spin-polarised): from 43 s (32 atoms, 12 k-points, light settings) to 2.2 min (16 atoms, 96 k-points) on 16 vCPUs (Intel Xeon), summing to 10 min.", "r²SCAN+rVV10 relaxation, 2 runs (16 atoms, spin-polarised): 86 s (81 k-points, 2 steps) and 9.2 min (24 k-points, 9 steps) on 16 vCPUs (Intel Xeon).", "r²SCAN+rVV10 single point with band energies, 4 runs (16 atoms, spin-polarised): from 70 s (20 k-points, bands at 12 k-points) to 2.4 min (96 k-points, bands at 60 k-points) on 16 vCPUs (Intel Xeon), summing to 7.8 min.", "r²SCAN+rVV10+SOC single point with band energies (16 atoms, 20 k-points, bands at 12 k-points): 4.7 min on 16 vCPUs (Intel Xeon).", "Together these used 10 vCPU-hours."]}}